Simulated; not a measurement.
{"formula": "Ta2MnCo", "space_group": "Fm-3m", "property": "magnetic ground state among collinear orders", "method": {"name": "r²SCAN", "program": "dft", "known_error": "On metals of V to Ni other than oxides and halides in our tests, it told rightly whether a magnet has a net moment or is an antiferromagnet in 82 of 96, made strong magnets' net moments 14% too large on average, and gave moments to 13 of 22 that have no magnetic order. Its competing phases and elements may have used any of our builds. Put on one zero, their energies agreed within 0.13 meV per atom in nine of ten, but about one magnetic run in fifty ended in another state."}, "notes": ["The moments are spins alone, and a site's is that within a sphere whose radius is about 0.4 of its atom's shortest bond.", "The values with spin–orbit coupling rest on a further run, with no atom moved and the spins started along c. All the others leave it out.", "The polarisation is averaged over about 0.1 eV.", "Moments that are too large can reverse the polarisation's sign, as they do in iron.", "r²SCAN puts the magnetic metals Cr, Fe and Co too low in energy beside many of their compounds, so one that has been made can seem unstable, most of all where that element is among its competing phases.", "In our tests r²SCAN made most magnetic metals' net moments too large, a few by over half. A weak moment can be several times too large, and even a large one may not be real."], "caution": "Some of these results are doubtful; see the notes after them.", "structure": {"cell": {"a": 6.116}, "sites": [["Ta", "8c", 0.25, 0.25, 0.25], ["Mn", "4a", 0, 0, 0], ["Co", "4b", 0.5, 0.5, 0.5]], "relaxed_in": "r²SCAN", "starting_structure": "a calculated one from the Alexandria database"}, "values": {"magnetic_order": "ferromagnetic", "kind_of_order_is_decided_in_this_method": true, "net_moment_μB_per_formula_unit": 1.73, "magnetisation_T": 0.35, "site_moments_μB": {"Ta": 0.05, "Mn": 0.13, "Co": 1.58}, "spin_polarisation_at_fermi_level_percent": 33, "with_spin_orbit": {"sizes_of_spin_moments_μB": {"Co": 1.57}, "net_spin_moment_μB_per_formula_unit": 1.74}, "without_it_on_the_same_k_points": {"sizes_of_spin_moments_μB": {"Co": 1.58}, "net_spin_moment_μB_per_formula_unit": 1.73}, "list_of_orders": [{"order": "parallel spins", "energy_meV_per_magnetic_atom": 0}, {"order": "spins opposed in 1/4 of the Co–Co pairs at 4.32 Å and half at 6.12 Å", "energy_meV_per_magnetic_atom": 9.5}, {"order": "spins opposed in half of the Co–Co pairs at 4.32 Å and all at 6.12 Å", "energy_meV_per_magnetic_atom": 23}, {"order": "spins opposed in 2/3 of the Co–Co pairs at 4.32 Å and 1/3 at 6.12 Å", "energy_meV_per_magnetic_atom": 64}]}, "ground_state": {"method": "r²SCAN", "program": "dft", "energy_above_hull_meV_per_atom": 46}, "notes_on_the_results": {"notes": ["By their coarse meshes of k-points, the list's energies can be several meV off.", "This is the lowest state found from 11 collinear starts. The list's distances and energies, per Co, are from rougher runs with fewer k-points, on the structure relaxed from parallel spins. With the full k-points, and relaxed only where that promised a gain, the best other state of short period (spins opposed in half of the pairs at 4.32 Å and all at 6.12 Å) lies 23 meV per Co higher. An order that turns over less often, as with two layers up and two down, or unevenly, as with one spin in four, lies closer to parallel spins, at +9.4 meV per Co with the full k-points, but isn't counted as the best other state. The list leaves out further states, from +69 up."]}}